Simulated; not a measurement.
{"step": "SiH2I* → SiH2* + I*", "face": "CsCl-type RuSi(110)", "about": "Part of a network of reactions for the thermal atomic layer deposition of RuSi on itself. The slab was cut from the crystal at rev-vdW-DF2's lattice (a = 2.931 Å), and is 6.3 Å thick, with its lowest 50% of atoms held and Ru and Si outermost. In rev-vdW-DF2 it had the lowest surface energy of 8 endings of 5 low-index faces that aren't polar, each in its smallest cell, at chemical potentials midway between those of the film's equilibria with its two neighbouring solids. In rev-vdW-DF2's tests of this slab with Cl, CO and an adatom, a finer k-mesh than the energies' moved an energy of adsorption by up to 0.03 eV (1.5%), a wider cell (where the site was the same) by 0.02 eV (1.1%), and more held layers by 0.04 eV (2.2%), where the percentages are of those energies' mean size. The film is taken to be this form of the crystal, though it may grow in another, or be amorphous.", "method": "Plane-wave PAW DFT in our DFT code. rev-vdW-DF2 made the structures and vibrations, from starts that learned potentials proposed, and r²SCAN+rVV10, optB88-vdW and RPBE are single points on those structures. optB88-vdW is close kin to rev-vdW-DF2, so their agreement shows little, and RPBE has no dispersion, so it binds large fragments too weakly. A star marks what is adsorbed. Each fragment is alone in its cell on a clean face, where a film that grows is crowded and rough. Energies are electronic, with no zero-point energy unless they say so. The slab is Ru32Si32, with its lowest 32 atoms held, in a cell of 0.97 nm² by 22.5 Å, with a dipole correction. Its k-mesh is 2×2 shifted for structures and 3×3 for energies, which are extrapolated from a Gaussian smearing of 0.2 eV. Each energy had a search for lower electronic states. rev-vdW-DF2's also tested for a magnet, and the other methods have spin only where it found one. Wavenumbers are with the slab held still, so by the reduced mass the stretch of a bond to one of its atoms is too low, by up to about half where that atom is much the lighter. Reactants and products are each at their lowest found, and apart, from runs that aren't among those timed here. Atoms count as bonded within 1.22 times the sum of their covalent radii plus 0.1 Å, and hollows of different stacking aren't told apart.", "search": "The learned potential PET-MAD began 18 scans and 40 guesses with the bonds half made, and refined the lowest, which it also tried at 24 other places. Another learned potential climbed from 32 copies of the lowest tops. DFT tried 1 of the lowest paths, and a lower one may exist. Moves between sites and conformers are taken to be faster than the step. One calculator jumped between all these structures, which is the likely cause of any warning on its trajectory's energy.", "known_errors": ["Against 15 barriers of small molecules on Ru, Rh, Ir and NiAl, derived from measurements (three are those of functionals that match molecular beams, one of them RPBE), the mean absolute error was 0.41 eV (46% of the mean size) in rev-vdW-DF2, 0.50 (55%) in r²SCAN+rVV10, 0.35 (39%) in optB88-vdW and 0.16 (18%) in RPBE. On average rev-vdW-DF2 put the 7 from the gas 0.56 eV (77%) too low, the 5 splittings on the surface 0.29 eV (31%) too low and the 3 recombinations 0.28 eV (22%) too high. In rev-vdW-DF2, 29 differences between them of over 0.2 eV (0.87 on average) were 58% off, and 86% had the right sign. So rev-vdW-DF2 missed our pass mark (0.2 eV and 25%, with differences under 50% off and 85% right in sign). RPBE met it. Trends between faces are barely tested. No measured case had a halogen, a precursor or a large ligand, or was on Mo or a silicide.", "A random 162 steps were searched again on PET-MAD alone, about three times as hard and from another seed. In rev-vdW-DF2 its top was over 0.1 eV lower (about 14% of a typical barrier) in 24, and that much higher in 11. Only 10 of the lower ones were converged saddles that lead to the products, and those were at most 0.5 eV lower.", "As a test of the program alone, VASP made r²SCAN+rVV10 single points on the same structures for 1099 steps of smaller fragments without spin. Its barriers differed from our DFT code's by a mean 0.004 eV (0.6% of their mean size), and by at most 0.03."], "outcome": "In DFT a rough band between a minimum of the reactants and one of the products showed no saddle above both, so the top is the highest minimum on it.", "top_above_the_reactants_eV": {"rev-vdW-DF2": 0.05, "r²SCAN+rVV10": 0.01, "optB88-vdW": 0.18, "RPBE": 0.13, "range": "0.17 eV, of values near zero (0.17 eV without RPBE)"}, "reaction_energy_eV": {"rev-vdW-DF2": -0.11, "r²SCAN+rVV10": -0.09, "optB88-vdW": -0.04, "RPBE": -0.06, "range": "0.07 eV, of values near zero (0.07 eV without RPBE)", "signs": "agree"}, "rates": {"about": "By transition-state theory, at kT/h over the highest in free energy of the top and the two sides, with no tunnelling, diffusion or count of equivalent paths. Where two fragments meet, a constant is per site, and is to be multiplied by both coverages. The adsorbate's atoms vibrate harmonically on a rigid slab, with imaginary modes and those under 50 cm⁻¹ raised to that, which understates the entropy of what is loosely bound.", "°C": [200, 300, 400], "forward": {"rev-vdW-DF2_zero_point_change_to_the_top_eV": -0.05, "rev-vdW-DF2_prefactor_over_the_top_at_300_°C_per_s": "9.3e+12", "log10_rate_constant_per_s": {"rev-vdW-DF2": [12.9, 13.0, 13.0], "r²SCAN+rVV10": [13.0, 13.1, 13.1], "optB88-vdW": [11.5, 11.8, 12.1], "RPBE": [12.0, 12.2, 12.4], "range": [1.5, 1.3, 1.0], "range_without_RPBE": [1.5, 1.3, 1.0]}}, "backward": {"rev-vdW-DF2_zero_point_change_to_the_top_eV": -0.03, "rev-vdW-DF2_prefactor_over_the_top_at_300_°C_per_s": "8.9e+12", "log10_rate_constant_per_s": {"rev-vdW-DF2": [11.5, 11.8, 12.0], "r²SCAN+rVV10": [11.8, 12.1, 12.3], "optB88-vdW": [10.8, 11.2, 11.6], "RPBE": [11.1, 11.5, 11.8], "range": [1.0, 0.9, 0.7], "range_without_RPBE": [1.0, 0.9, 0.7]}}}, "in_rev-vdW-DF2": {"apart": {"SiH2I*": "Si to 1 Ru; I to 1 Ru", "I*": "I to 2 Ru", "SiH2*": "Si to 2 Ru and 2 Si"}, "along_the_path": {"before": {"eV_against_the_top_on_the_structures_mesh": 0.0, "parting_Si1–I4_Å": 2.96, "bonded": "Si to 2 Ru and 1 Si; H to 1 Ru; I to 1 Ru and 1 Si"}, "top": {"eV_against_the_top_on_the_structures_mesh": 0.0, "parting_Si1–I4_Å": 2.96, "bonded": "Si to 2 Ru and 1 Si; H to 1 Ru; I to 1 Ru and 1 Si"}, "after": {"eV_against_the_top_on_the_structures_mesh": -0.05, "parting_Si1–I4_Å": 4.51, "bonded": "Si to 2 Ru and 1 Si; H to 1 Ru; I to 2 Ru and 1 Si"}}, "at_the_top": {"bonds_to_the_slab_Å": {"Si1–Ru(s)": [2.32, 2.45], "Si1–Si(s)": [2.68], "H3–Ru(s)": [1.7], "I4–Ru(s)": [2.83], "I4–Si(s)": [3.06]}, "own_bonds_Å": {"Si1–H2": 1.5, "Si1–H3": 1.83, "Si1–I4": 2.96}, "bader_charge_e": 0.07, "bader_charges_e": {"Si1": 1.29, "H2": -0.61, "H3": -0.33, "I4": -0.28}, "work_function_eV": {"clean": 5.14, "with_it": 4.82}, "d_band_centre_of_the_bonded_atoms_when_clean_eV": -1.33, "largest_move_of_a_slab_atom_Å": 0.24, "wavenumbers_cm-1": "32 52 102 150 192 320 358 499 571 825 1686 2111", "structure_Å": "Si1 0.00 0.00 1.83; H2 -0.29 0.14 3.29; H3 -1.32 -1.26 1.77; I4 2.57 -1.29 2.54; Si(s) 1.24 -1.21 -0.21; Ru(s) 0.34 1.25 -0.09; Ru(s) -1.26 -1.16 0.07; Ru(s) 3.70 -1.17 -0.04"}}, "run_times": ["a search for a fragment's poses with the learned potential PET-MAD (68 atoms): 140 s on 16 vCPUs (AMD EPYC).", "a search for a step's saddles with the learned potential PET-MAD (68 atoms): 295 s on 16 vCPUs (Intel Xeon).", "rev-vdW-DF2 search for a saddle and its ends in our DFT code, with the learned potential PET-MAD choosing the steps (68 atoms): 403 s on 16 vCPUs (AMD EPYC).", "rev-vdW-DF2 relaxation of a slab in our DFT code (64 atoms): 22 s on 16 vCPUs (AMD EPYC).", "rev-vdW-DF2 single point on a slab in our DFT code, with a search for lower electronic states, 3 runs (64 to 68 atoms): 13 to 287 s each on 16 vCPUs (AMD EPYC).", "r²SCAN+rVV10 single point on a slab in our DFT code, with a search for lower electronic states, 2 runs (64 to 68 atoms): 57 to 93 s each on 16 vCPUs (AMD EPYC).", "optB88-vdW single point on a slab in our DFT code, with a search for lower electronic states, 2 runs (64 to 68 atoms): 25 to 45 s each on 16 vCPUs (AMD EPYC).", "RPBE single point on a slab in our DFT code, with a search for lower electronic states, 2 runs (64 to 68 atoms): 15 to 22 s each on 16 vCPUs (AMD EPYC).", "searches for saddles and their ends with a learned potential, and not DFT (68 atoms): 18 s on one shared H100.", "rev-vdW-DF2 force constants of an adsorbate by finite differences in our DFT code (68 atoms): 322 s on 16 vCPUs (AMD EPYC)."]}